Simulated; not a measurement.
{"formula": "Lu2Sn2O7", "space_group": "Fd-3m", "property": "point defect", "of": {"defect": "Lu vacancy"}, "method": {"name": "r²SCAN supercell at one k-point, searched from several starting structures in PBEsol, corrected for its size, and set against HSE06's band edges", "program": "VASP 6.6.1, with our DFT code for the band edges and the permittivity, and pydefect 0.10.1 for the correction", "known_error": "This sort of defect wasn't checked systematically, but donors' levels deeper than 0.1 eV were 0.4 eV from measured ones on average, and anion vacancies' 0.6 eV, and localised holes were up to 0.8 eV too deep; formation energies were 0.5 eV off for Schottky and Frenkel pairs, nearly all in halides, and a like calculation of neutral oxygen vacancies was 0.8 eV off."}, "notes": ["At a charge of −1 or above, the vacancy's holes can bond the anions around it in many ways. So further starting structures brought those anions together, or moved one towards the empty site. The most promising new structures, if any, were also relaxed in r²SCAN, and count where it finds them clearly lower. A still lower one isn't ruled out.", "The remaining notes are on the crystal's structure and ground state.", "The gap in r²SCAN is typically 20 to 30% too narrow, by our tests."], "caution": "Some of these results are doubtful; see the notes after them.", "values": {"host_band_gap_eV": 4.42, "stable_charges": null, "transition_levels": [{"charges": "-1/-2", "above_valence_band_eV": null, "below_conduction_band_eV": null}, {"charges": "-2/-3", "above_valence_band_eV": 1.32, "below_conduction_band_eV": 3.09, "kind": "hole localised at the defect"}], "formation_energy_with_fermi_level_at_valence_band_top_eV": {"+3": 4.72, "+2": 4.91, "0": 5.86, "-1": null, "-2": 8.24, "-3": 9.56}, "formation_energy_with_fermi_level_in_mid_gap_eV": 2.94, "growth_for_these_energies": {"favours_the_defect": "most", "chemical_potentials_from_elements_at_0_K_eV": {"Lu": -8.1}, "in_equilibrium_with": ["O₂ gas at 1000 K and 1 bar", "solid SnO₂ from the Materials Project"]}, "opposite_growth": {"chemical_potentials_from_elements_at_0_K_eV": {"Lu": -5.37}, "in_equilibrium_with": ["elemental Sn", "solid Lu₂O₃ from the Materials Project"], "adds_to_formation_energy_eV": 2.73}, "unpaired_electrons": {"-2": 1, "-3": 0}, "capture_of_a_carrier": {"charge_before": -2, "captures": "electron", "zero_phonon_line_eV": 3.09, "relaxation_energy_eV": 1.18, "mean_phonon_energy_meV": 49, "huang_rhys_factor": 23.9, "classical_barrier_to_nonradiative_capture_eV": 0.78, "emission_peak_if_radiative_eV": 1.92, "emission_width_at_300_K_eV": 0.66}}, "structure": {"origin_choice": 2, "cell": {"a": 10.3}, "sites": [["Lu", "16c", 0, 0, 0], ["Sn", "16d", 0.5, 0.5, 0.5], ["O", "8a", 0.125, 0.125, 0.125], ["O", "48f", 0.4098, 0.125, 0.125]], "relaxed_in": "r²SCAN", "starting_structure": "a calculated one from the Materials Project"}, "ground_state": {"method": "r²SCAN", "program": "our DFT code", "energy_above_hull_meV_per_atom": 0, "magnetic_order": "none"}, "notes_on_the_results": {"notes": ["Charges from +3 to −3 were calculated, in a supercell of 88 atoms whose images lie 10.3 Å apart. There, at one mean-value k-point, away from Γ, VASP relaxed 50 defect structures with PBEsol, and then, with r²SCAN, the best at each charge that the defect held. A relaxation stops, often at its first step in the second functional, once it is predicted to gain under 4 meV more in the first or 8 meV in the second, and that gain is counted. One that runs out of steps may have up to 50 meV left. The size correction (after Kumagai and Oba) uses a static permittivity of 21.", "Aligned by the mean electrostatic potential, HSE06's valence-band top lies 0.72 eV below r²SCAN's, and its conduction-band bottom 0.21 eV above r²SCAN's, whose gap is 3.49 eV with the supercell's settings. These values leave out spin–orbit coupling, which narrows the ground state's gap by 0.02 eV. Unless it is said below, a deep level stays put while those edges move, so its depth changes by that edge's shift.", "The level (−1/−2) isn't given: a further hole may well be held like the one before it, but this method can't show how deeply. At the level (−2/−3) the hole is localised on a single O (one with 1 Lu and 2 Sn neighbours). Its energy is taken from the orbital that it empties, in the distorted cell with that orbital filled, since r²SCAN would spread it out, and moves with the valence-band top from r²SCAN to HSE06.", "At a charge of −3, its 8 nearest O (at first 2.23 to 2.45 Å away) move about 0.25 Å outwards. At a charge of 0, with one unpaired electron and 64% of the atoms' spin on one O, one O atom nearby moves 1.7 Å, and then has 3 Sn at 1.98 to 2.19 Å, while one other O atom moves 1.7 Å towards the site, and two O have formed a bond of 1.38 Å. At a charge of +2, with one unpaired electron and 64% of the atoms' spin on one O, one O atom nearby moves 3.5 Å, into the empty site, and then has 1 O at 1.49 Å, while one other O atom moves 2.8 Å, and 4 atoms have between them formed 2 O–O bonds of 1.38 to 1.49 Å. At a charge of +3, one O atom nearby moves 2.9 Å, into the empty site, and then has 2 O at 1.43 to 1.65 Å, while 2 other O atoms move 1.6 to 2.0 Å towards the site, and 4 atoms have between them formed 2 O–O bonds of 1.44 Å. At a charge of −2 the defect has the localised hole. 76% of its orbital is on one O. The O's 2 bonds to Sn, of 1.99 Å, lengthen by 0.08 Å, and its bond to Lu, of 2.32 Å, lengthens by 0.33 Å. The O moves 0.19 Å relative to those neighbours.", "At a charge of −2 the defect can capture an electron from the conduction-band bottom, which frees 3.09 eV. The atoms then move, by 4.0 amu^½ Å in mass-weighted distance, and give 1.18 eV to phonons, so the emission peaks at 1.92 eV. Of that relaxation, 0.36 eV is the correction for the cell's size, mostly for the ions' polarisation beyond it. The motion and its forces are only those within the cell. By the forces that set off that motion, the phonons' mean energy is 49 meV, and so the Huang–Rhys factor is 24. That makes the band 0.57 eV wide at half its height in the cold, and 0.66 eV at 300 K. The two states' parabolas cross 0.78 eV up, which is the classical barrier to capture without light. Any error in HSE06's gap passes into these energies. Stiff modes rule the phonons' mean energy, so the Huang–Rhys factor is a lower bound. In our tests in GaN, this method's emission peaks were 0.15 to 0.9 eV too low.", "These further numbers aren't settled. By r²SCAN's own states, at +3, +2, +1, 0, −1, −2 and −3, without the trapped one, the metastable (−1/−2) lies 0.85 eV above the valence-band top, and (0/−3) lies 1.24 eV above the valence-band top. A carrier in a wide orbital is counted from its band edge there, and moves with it from r²SCAN to HSE06. The energy of so spread a hole depends on the cell. At its one k-point, the perfect crystal's highest filled level lies 0.08 eV below the valence-band top.", "With the Fermi level at the valence-band top, Sn on Lu's site and a distant vacancy of Sn together cost 3.0 eV less, so there this vacancy may turn into such a pair. By this method a hole also traps itself in the perfect crystal, by 0.39 eV, so no more than the rest of its depth binds it to the defect. Whether a charge more positive than −1 is stable isn't known, since that turns on an energy that this method can't give.", "These numbers aren't settled, and are only for information. The charges that came out stable are +3, +2, 0, −2 and −3. With the Fermi level at the valence-band top, the formation energy came out at 5.49 eV at a charge of +1 and 8.01 eV or less at −1. A bound isn't a run's energy, but that of the next charge with a weakly bound carrier added. Counted from the valence-band top, the runs put the level (+3/+2) at 0.18 eV, the level (+2/0) at 0.47 eV and the level (0/−2) at 1.19 eV.", "O₂ is taken as no richer than at 1000 K and 1 bar, and all else is at 0 K. With the Fermi level less than 1.23 eV below the conduction-band bottom its energy is below zero, so it would form until it had pushed the Fermi level back.", "Only the nearest neighbours are listed, so longer bonds may be left out. HSE06 often makes so wide a gap too narrow, by a few tenths of an eV or, in the widest, by over 2 eV, so levels may lie further from one edge or both than is given, and one just inside the true gap may be missed. The edges' error also passes into the formation energies of charged states, and of those with a shallow or localised carrier."]}, "run_times": {"this_property": ["Our DFT code, r²SCAN single point (22 atoms, 4×4×4 k-mesh): 11 s on 4 vCPUs (AMD EPYC).", "Our DFT code, HSE06 single point (22 atoms, 3×3×3 k-mesh): 21 s on 16 vCPUs (AMD EPYC).", "Our DFT code, r²SCAN single point with band energies (22 atoms, 4×4×4 k-mesh, bands at 4 k-points): 11 s on 4 vCPUs (AMD EPYC).", "Our DFT code, r²SCAN DFPT Γ-point phonons, permittivity and Born charges with their ground state (22 atoms, 4×4×4 k-mesh, further k-points of its own for the field's response): 65 s on 16 vCPUs (AMD EPYC).", "pydefect, finite-size charge corrections, 62 runs: 2 to 5 s each on 4 vCPUs, summing to 2.6 min.", "Its runs, timed or not, include those on the perfect crystal, and any on an element, but not those behind its hull of competing phases."]}}